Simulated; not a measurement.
{"formula": "TmCoGe", "space_group": "Pnma", "property": "altermagnetism and spin splitting", "method": {"name": "r²SCAN", "program": "our DFT code", "known_error": "Its classing of a given order agreed with a second analysis for all 137 antiferromagnets in our tests, so it is as sure as the calculated order and structure."}, "notes": ["In the calculated order, spins are opposed in half of the Co–Co pairs at 3.11 Å and in all at 4.19 Å. The real crystal's pattern can be another.", "The class leaves out the moments of the 4f electrons that are held in the core, and so holds only while those have no order of their own.", "The remaining notes are on the crystal's structure and ground state.", "Tm is calculated as trivalent, with its 4f electrons held in the core, so their moment and levels are left out. Its PAW file is pslibrary's, regenerated with an added f projector that was set by agreement with VASP.", "r²SCAN can give a metal moments that are too large, or that the real one lacks, and can choose the wrong order."], "caution": "Some of these results are doubtful; see the notes after them.", "structure": {"cell": {"a": 6.828, "b": 4.19, "c": 7.123}, "sites": [["Tm", "4c", 0.013, 0.25, 0.2025], ["Co", "4c", 0.3447, 0.25, 0.9374], ["Ge", "4c", 0.2063, 0.25, 0.6029]], "relaxed_in": "r²SCAN", "starting_structure": "a calculated one from the Materials Project"}, "values": {"is_altermagnet_without_4f_moments": false, "largest_spin_moment_within_a_sphere_without_4f_moments_μB": 1.17, "best_other_order_less_best_altermagnet_meV_per_magnetic_atom": -4.0}, "ground_state": {"method": "r²SCAN", "program": "our DFT code", "energy_above_hull_meV_per_atom": 0, "magnetic_order_without_4f_moments": "antiferromagnetic"}, "notes_on_the_results": {"notes": ["It isn't an altermagnet, since a translation takes one spin's atoms to the other's, which makes the two spins' bands the same at every k-point. Of the orders that were searched, the best altermagnet lies within 4 meV per Co of it, which is too close to rank.", "The remaining notes are on the crystal's structure and ground state.", "In its magnetic order, a distortion strains the crystal by up to 0.4% and shifts atoms by up to 0.01 Å, which is averaged out in the structure that is given."]}}